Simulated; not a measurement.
{"formula": "KMgF3", "space_group": "Pm-3m", "property": "refractive index and optical absorption", "method": {"name": "r²SCAN by independent particles, moved to HSE06's gap, without excitons, local fields, phonons or spin–orbit coupling", "program": "dft", "known_error": "In our tests on 54 crystals with direct gaps over 1.2 eV, it missed the refractive index measured below the gap by 3% on average, while Abbe numbers were about a quarter too high, and absorption near the edge was often only half the measured."}, "notes": ["The onsets rest on HSE06's gap, which is too narrow in such halides, and leave out excitons, which lower a real edge and so take back part of that error. In our tests on five, that gap lay from 1.5 eV under the measured edge of absorption to 0.3 above it.", "The remaining notes are on the crystal's structure and ground state.", "The gap of a halide in r²SCAN is typically 25 to 35% too narrow, by our tests."], "structure": {"cell": {"a": 3.981}, "sites": [["K", "1a", 0, 0, 0], ["Mg", "1b", 0.5, 0.5, 0.5], ["F", "3c", 0, 0.5, 0.5]], "relaxed_in": "r²SCAN", "starting_structure": "a measured one from the Crystallography Open Database"}, "values": {"refractive_index_at_long_wavelengths": 1.41, "electronic_permittivity": 1.99, "refractive_index_at_589_nm": 1.42, "abbe_number": 130, "onset_of_direct_absorption_at_1_per_μm_eV": 9.91, "onset_above_band_gap_eV": 0.3, "onset_of_direct_absorption_at_10_per_μm_eV": 10.37, "direct_absorption_at_589_nm_per_μm": 0, "efficiency_of_an_ideal_solar_cell_0.5_μm_thick_by_direct_absorption_percent": 0.0}, "measured": ["The measured refractive index is 1.404, on a powder (Swanson et al., NBS Monograph 25, Section 6, 1968).", "An index that is measured with visible or near-infrared light lies above its long-wavelength limit, and the more so the nearer the light is to the gap.", "Measured: electronic permittivity 1.85 (single crystal, infrared reflectivity at room temperature).", "Measured: refractive index 1.404 (at 632.8 nm).", "Measured: refractive index 1.392 (at 589 nm)."], "ground_state": {"method": "r²SCAN", "program": "dft", "energy_above_hull_meV_per_atom": 0, "magnetic_order": "none"}, "notes_on_the_results": {"notes": ["Every transition is moved up by 1.30 eV, which makes the least direct gap 9.91 eV, as in HSE06. The band gap in HSE06 is 9.61 eV, and without phonons nothing is absorbed between the two.", "The transition across r²SCAN's least direct gap, at Γ, is allowed: its Kane energy 2|p|²/m is 8.85 eV, as a mean over polarisations. That is summed over the 3 transitions within about 0.03 eV of the lowest.", "Up to 17 eV, the mean ε₂, smoothed, has peaks of 2.7 at 13.7 eV and 1.6 at 15.3 eV."]}, "run_times": {"this_property": ["HSE06 single point with band energies (5 atoms, 5×5×5 k-mesh, bands at 2 k-points): 3 s on 16 vCPUs (AMD EPYC).", "r²SCAN single point with independent-particle optics, 2 runs (5 atoms, 256 k-points): 3 s (1 k-point for the optics, 14 empty bands) and 7 s (19 empty bands) on 4 vCPUs (AMD EPYC).", "Together these used 88 vCPU-seconds."]}}